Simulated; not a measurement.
{"step": "Pt(CH2CHCH2)2* → Pt(CH2CHCH2)(CH2CHCH)* + H*", "covered_by": "H*, 4 in the cell, or 2.5 a nm²", "face": "PtSi(011)", "about": "Part of a network of reactions for the thermal atomic layer deposition of PtSi on itself. The slab was cut from the crystal at rev-vdW-DF2's lattice (a = 5.657, b = 3.626, c = 5.967 Å), and is 8.2 Å thick, with its lowest 50% of atoms held and Si outermost. In rev-vdW-DF2 it had the lowest surface energy of 37 endings of 9 low-index faces that aren't polar, each in its smallest cell, at chemical potentials midway between those of the film's equilibria with its two neighbouring solids. In rev-vdW-DF2's tests of this slab with Cl, CO and an adatom, a finer k-mesh than the energies' moved an energy of adsorption by up to 0.02 eV (1.4%), and more held layers by 0.11 eV (9.7%), where the percentages are of those energies' mean size.", "method": "Plane-wave PAW DFT in our DFT code. rev-vdW-DF2 made the structures and vibrations, from starts that learned potentials proposed, and r²SCAN+rVV10, optB88-vdW and RPBE are single points on those structures. optB88-vdW is close kin to rev-vdW-DF2, so their agreement shows little. RPBE has no dispersion, so it binds large fragments too weakly, to the slab and to each other. A star marks what is adsorbed. Energies are electronic, with no zero-point energy unless they say so. PET-MAD ran with D3 dispersion. The slab is Pt48Si48, with its lowest 48 atoms held, in a cell of 1.58 nm² by 25 Å, with a dipole correction. Its k-mesh is 2×2 shifted for structures and 2×2 shifted for energies, which are extrapolated from a Gaussian smearing of 0.2 eV. Each energy had a search for lower electronic states. rev-vdW-DF2's also tested for a magnet, and the other methods have spin only where it found one. In a bond or a structure the slab's atoms are marked (s) and the layer's (l), and z is from the slab's highest atom under the layer alone. Atoms count as bonded within 1.22 times the sum of their covalent radii plus 0.1 Å, and hollows of different stacking aren't told apart. Wavenumbers are with the slab held still, so by the reduced mass the stretch of a bond to one of its atoms is too low, by up to about half where that atom is much the lighter. The layer is held still too, so the stretch of a heavy atom's bond to one of its light atoms can be several times too low. The layer's copies are spectators, and whatever the equation names is added to them. Every structure has that same count, which stay whole on the slab but are arranged anew, and its energy is taken against the layer alone, as its own search arranged it, which needn't be the lowest way. What is added can squeeze the spectators into the rest of a small cell, which can cost more than on a wide face at this coverage. Only a metal atom that is added, bare or in a complex, may bond to spectators, and not if one of its ligands is their like. Any other bond to one counts as another species, and so as another step. Whether such a layer would form, or last at a process's temperature, isn't tested here. Each reactant and product is at its lowest found, in a cell of its own with the whole layer. But Pt(CH2CHCH2)2* was sought by landing the free molecule, so a lower form may lie behind a barrier. A path may pass through such a form, and the values still count from the given one.", "the_layer_alone_in_rev-vdW-DF2": {"copies_by_their_bonds": {"H to 1 Si": 4}}, "search": "The learned potential PET-MAD began 18 scans and 40 guesses with the bonds half made, tried tops in 64 further arrangements of the spectators, and refined the lowest. DFT tried 3 of its lowest paths, and a lower one may exist. Moves between sites, of the spectators too, are taken to be faster than the step.", "known_errors": ["Against 15 barriers of small molecules on Ru, Rh, Ir and NiAl, derived from measurements (three are those of functionals that match molecular beams, one of them RPBE), the mean absolute error was 0.41 eV (46% of the mean size) in rev-vdW-DF2, 0.50 (55%) in r²SCAN+rVV10, 0.35 (39%) in optB88-vdW and 0.16 (18%) in RPBE. On average rev-vdW-DF2 put the 7 from the gas 0.56 eV (77%) too low, the 5 splittings on the surface 0.29 eV (31%) too low and the 3 recombinations 0.28 eV (22%) too high. In rev-vdW-DF2, 29 differences between them of over 0.2 eV (0.87 on average) were 58% off, and 86% had the right sign. So rev-vdW-DF2 missed our pass mark (0.2 eV and 25%, with differences under 50% off and 85% right in sign). RPBE met it. Trends between faces are barely tested. No measured case had a halogen, a precursor or a large ligand, or was on Mo or a silicide.", "In all 26 whole reactions that were checked against tabulated enthalpies (of metal halides, carbonyls and RuO₄), all four methods put the way from the gaseous precursor to the film too far uphill, by a mean 1.6 to 1.9 eV a molecule (47% to 57% of the mean size). Their spread doesn't show this error, and how it's shared among the steps is unknown.", "That check is of clean faces. Among spectators only two values were checked, water's binding among O on Ru and CO's barrier to burning among O on Rh (with 0.44 of a layer, against the measured 0.5), and the mean absolute error was 0.18 eV (20% of the mean size) in rev-vdW-DF2, 0.33 (37%) in r²SCAN+rVV10, 0.18 (21%) in optB88-vdW and 0.27 (30%) in RPBE. These are too few for a pass.", "A lower arrangement may exist. A fragment that is no step's reactant has seldom had such a start.", "Of 161 random states and tops on covered faces, a search twice as long from another seed found one lower by over 0.1 eV for 29 (18%), by 1.12 eV at most, and only a higher one for 25. It found one for 1 of the 2 that had none.", "In 14 random cases with no spin in the narrower cells, VASP's r²SCAN+rVV10 gave the saddles' heights over their two ends within 0.008 eV of this program's on average (1.0% of their mean size), and 0.04 eV at worst."], "outcome": "The top is a saddle that was converged on DFT's forces, with a negative curvature along its mode. DFT relaxations from its two sides gave the structures before and after it. Those could stop at 0.05 eV/Å, so either may be a shelf and no true minimum.", "top_above_the_reactants_eV": {"covered": {"rev-vdW-DF2": 0.9, "r²SCAN+rVV10": 0.94, "optB88-vdW": 0.94, "RPBE": 0.89, "range": "0.05 eV, 5% of their mean size (0.04 eV without RPBE)"}, "clean": {"rev-vdW-DF2": 0.97, "r²SCAN+rVV10": 1.0, "optB88-vdW": 1.03, "RPBE": 0.95}}, "top_above_the_free_molecule_eV": {"covered": {"rev-vdW-DF2": -2.86, "r²SCAN+rVV10": -3.38, "optB88-vdW": -2.85, "RPBE": -1.41, "range": "1.97 eV, 75% of their mean size (0.53 eV without RPBE)", "signs": "agree"}, "clean": {"rev-vdW-DF2": -2.91, "r²SCAN+rVV10": -3.45, "optB88-vdW": -2.9, "RPBE": -1.46}}, "rise_of_the_top_from_the_clean_face_eV": {"rev-vdW-DF2": 0.05, "r²SCAN+rVV10": 0.07, "optB88-vdW": 0.05, "RPBE": 0.05, "range": "0.02 eV, of values near zero (0.02 eV without RPBE)", "signs": "agree"}, "entrance": "PET-MAD pressed the molecule through the layer onto the slab and lifted it off in several ways, and DFT relaxed only the highest point of the lowest one or two, with the height of its centre held and springs that keep its bonds from stretching far, which can raise it. A point whose layer then moved by over 0.8 Å is passed over, so the easiest way in may be lower. It lay 4.0 Å from the slab, and at -0.19 eV against the free molecule in rev-vdW-DF2. So no clear barrier over the gas was seen, but the potential may hide one further in.", "rates": {"about": "By transition-state theory, at kT/h over the highest in free energy of the top and the two sides, with no tunnelling, diffusion or count of equivalent paths. Where two fragments meet, a constant is per site, and is to be multiplied by both coverages. The adsorbate's atoms vibrate harmonically on a rigid slab, with imaginary modes and those under 50 cm⁻¹ raised to that, which understates the entropy of what is loosely bound. They leave out the layer's own vibrations and the entropy of its arrangements. The products apart have no energy here, so no rise to them is counted.", "°C": [200, 300, 400], "forward": {"rev-vdW-DF2_zero_point_change_to_the_top_eV": -0.16, "rev-vdW-DF2_prefactor_over_the_top_at_300_°C_per_s": "5.2e+12", "log10_rate_constant_per_s": {"rev-vdW-DF2": [4.7, 6.1, 7.2], "r²SCAN+rVV10": [4.3, 5.8, 6.9], "optB88-vdW": [4.3, 5.8, 6.9], "RPBE": [4.9, 6.3, 7.3], "range": [0.6, 0.5, 0.4], "range_without_RPBE": [0.4, 0.3, 0.3]}}, "from_the_gas": {"about": "Of an ideal gas that is trapped at every collision, and then either leaves or takes this step, on 15 sites a nm². It assumes a free way to where the path begins, which may be a ready hole in the layer, so the real chance may be orders of magnitude lower.", "collisions_per_site_and_s_at_10_Pa": [4800.0, 4400.0, 4100.0], "log10_chance_per_collision_if_the_way_in_is_free": {"rev-vdW-DF2": [0.0, 0.0, 0.0], "r²SCAN+rVV10": [0.0, 0.0, 0.0], "optB88-vdW": [0.0, 0.0, 0.0], "RPBE": [0.0, 0.0, 0.0], "range": [0.0, 0.0, 0.0], "range_without_RPBE": [0.0, 0.0, 0.0]}}}, "in_rev-vdW-DF2": {"apart": {"Pt(CH2CHCH2)2*": "Pt to 2 Pt and 1 Si; C to 1 Si (×2)", "H*": "H to 1 Si"}, "along_the_path": {"before": {"eV_against_the_top_on_the_structures_mesh": -0.84, "parting_C10–H12_Å": 1.09, "bonded": "Pt to 2 Pt and 1 Si; C to 1 Si (×2)"}, "top": {"eV_against_the_top_on_the_structures_mesh": 0.0, "parting_C10–H12_Å": 1.73, "bonded": "Pt to 2 Pt and 1 Si; C to 1 Si (×2); H to 1 Pt"}, "after": {"eV_against_the_top_on_the_structures_mesh": -0.01, "parting_C10–H12_Å": 1.99, "bonded": "Pt to 2 Pt and 1 Si; C to 1 Si (×2); H to 1 Pt"}}, "at_the_top": {"bonds_to_the_slab_Å": {"Pt1–Si(s)": [2.37], "Pt1–Pt(s)": [2.86, 2.97], "C7–Si(s)": [1.92], "H12–Pt(s)": [1.94], "C15–Si(s)": [1.92]}, "own_bonds_Å": {"Pt1–C2": 2.13, "Pt1–C5": 2.23, "C2–C5": 1.42, "C5–C7": 1.51, "Pt1–C10": 2.12, "Pt1–H12": 1.69, "C10–C13": 1.34, "C13–C15": 1.5}, "bader_charge_e": -1.44, "bader_charges_e": {"Pt1": -0.11, "C2": -0.09, "C5": -0.07, "C7": -0.62, "C10": -0.19, "C13": -0.02, "C15": -0.63}, "work_function_eV": {"the_layer_alone": 4.96, "with_it": 4.43}, "wavenumbers_cm-1": "284i 50 72 99 109 133 162 163 250 255 321 375 386 451 476 514 588 592 663 712 729 741 783 867 910 937 946 955 1020 1082 1106 1113 1163 1176 1206 1269 1355 1382 1385 1454 1544 1591 2901 2914 2970 2975 3008 3014 3024 3046 3104", "to_the_nearest_spectators_Å": ["H17–H(l) 2.92", "H11–H(l) 4.11", "H9–H(l) 4.44"], "structure_Å": "Pt1 0.00 0.00 1.51; C2 -0.39 -1.01 3.34; H3 -1.42 -0.79 3.65; H4 0.38 -0.76 4.07; C5 -0.16 -2.04 2.39; H6 0.84 -2.50 2.40; C7 -1.25 -2.93 1.83; H8 -1.28 -3.87 2.40; H9 -2.24 -2.45 1.91; C10 0.05 1.87 2.50; H11 -0.88 2.16 3.00; H12 -0.12 1.54 0.81; C13 1.11 2.69 2.57; H14 1.01 3.62 3.15; C15 2.45 2.47 1.95; H16 2.83 1.45 2.17; H17 3.20 3.18 2.33; Pt(s) -0.77 -1.14 -1.12; Pt(s) 0.70 1.31 -0.93; Si(s) 1.54 -0.94 -0.04; Si(s) -0.98 -3.38 -0.01; Si(s) 2.66 2.51 0.03; H(l) 5.42 4.85 1.44; H(l) -2.44 5.62 1.44; H(l) -6.09 -0.29 1.43"}}, "run_times": ["a search for a fragment's layers with the learned potential PET-MAD (133 atoms): 5,691 s on 16 vCPUs (AMD EPYC).", "anneals by molecular dynamics, and relaxations with a learned potential, and not DFT (100 atoms): 104 s on one shared H100.", "relaxations with a learned potential, and not DFT (100 atoms): 1 s on one shared H100.", "rev-vdW-DF2 relaxation of a slab in our DFT code, 4 runs (100 atoms): 81 to 150 s each on 16 vCPUs (AMD EPYC).", "rev-vdW-DF2 single point on a slab in our DFT code, with a search for lower electronic states, 4 runs (100 to 117 atoms): 39 to 384 s each on 16 vCPUs (AMD EPYC).", "a search for a fragment's poses with the learned potential PET-MAD (113 atoms): 1,345 s on 16 vCPUs (AMD EPYC).", "a search for a step's saddles with the learned potential PET-MAD, 2 runs (113 to 117 atoms): 1,086 to 2,169 s each on 16 vCPUs (Intel Xeon).", "a search for a fragment's poses among spectators with the learned potential PET-MAD (117 atoms): 805 s on 16 vCPUs (AMD EPYC).", "rev-vdW-DF2 search for a saddle and its ends in our DFT code, with the learned potential PET-MAD choosing the steps (117 atoms): 2,814 s on 16 vCPUs (Intel Xeon).", "r²SCAN+rVV10 single point on a slab in our DFT code, with a search for lower electronic states, 2 runs (100 to 117 atoms): 139 to 331 s each on 16 vCPUs (AMD EPYC, Intel Xeon).", "optB88-vdW single point on a slab in our DFT code, with a search for lower electronic states, 2 runs (100 to 117 atoms): 55 to 66 s each on 16 vCPUs (AMD EPYC, Intel Xeon).", "RPBE single point on a slab in our DFT code, with a search for lower electronic states, 2 runs (100 to 117 atoms): 44 to 77 s each on 16 vCPUs (Intel Xeon).", "rev-vdW-DF2 force constants of an adsorbate by finite differences in our DFT code, 3 runs (117 atoms): 2,128 to 2,690 s each on 16 vCPUs (Intel Xeon)."]}